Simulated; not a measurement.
{"title": "CF₄ breaking the Si–O back bond of (*O)₂SiF₂, on amorphous SiO₂ with 4.1 F per nm² (after 1 HF), at site 1", "sort": "cleavage of a back bond", "process": "chemical etching, by neutral molecules or atoms in a vacuum, with no ions, light or solvent", "equation": "(*O)₂SiF₂ + CF₄(g) → (*O)SiF₃ + *OCF₃", "notation": "A star marks an atom that is bound to the rest of the solid, a dot a dangling bond, and (g) one molecule or atom in the gas.", "surface": "amorphous SiO₂ with 4.1 F per nm². The surface had already been through (*O)₃SiF + HF(g) → (*O)₂SiF₂ + *OH. Each earlier step gave the lowest such product that a search found, whatever its barrier. The values are those of this slab's site 1 alone, and a glass's other sites can differ widely, even with the same formula.", "molecules": ["CF₄, carbon tetrafluoride"], "series": [{"series": "A molecule breaks one of a surface atom's bonds (the proton's relay: none; the surface: amorphous SiO₂ with 4.1 F per nm²; the site: 1; the bond: to *O (a back bond); the atom's end groups: F₂; the atom's bonds to the solid: 2; the earlier steps: 1 × HF)", "what_changes": "the etchant", "here": "CF₄"}, {"series": "A molecule breaks one of a surface atom's bonds (the etchant: CF₄; the proton's relay: none; the atom's end groups: F₂; the atom's bonds to the solid: 2; the earlier steps: 1 × HF; the kind of bond: one to the solid)", "what_changes": "the surface and its site", "here": "amorphous SiO₂ with 4.1 F per nm²; site 1; (*O)₂SiF₂; bond to *O (a back bond)"}, {"series": "A molecule breaks one of a surface atom's bonds (the etchant: CF₄; the proton's relay: none; the surface: amorphous SiO₂ with 4.1 F per nm²; the site: 1; the atom's end groups at first: F; the kind of bond: one to the solid; the earlier steps' gas: HF)", "what_changes": "the number of earlier steps on that atom", "here": "1, (*O)₂SiF₂, bond to *O (a back bond)"}], "method": {"slab": "The slab was cut from a glass that the learned potential PET-MAD-S 1.6 quenched from the melt, and that r²SCAN+rVV10 relaxed to zero stress. Its lower part is held, and the cut bonds there are capped with H or OH. That potential chose which silanols to condense, and annealed the top, and r²SCAN+rVV10 then chose among several forms. F took the place of every silanol's OH, and one Si bears two. For this record DFT relaxed all but the 34 held atoms of the slab's 97 (Si₂₉H₇O₅₄F₇), in a periodic cell of 12.05 by 12.04 Å at 91° (1.45 nm²) that is 25 Å high. The cell's sides and the held atoms' places were set beforehand, with our DFT code, another plane-wave PAW code.", "dft": "Plane-wave PAW DFT in VASP 6.6.1, with a cutoff of 500 eV, the Γ point alone, Gaussian smearing of 0.01 eV and a dipole correction. Each gas is one molecule in a box, at the same cutoff. The PAW datasets are VASP's C_GW_new, F_GW_new, H_GW, O_GW_new and Si, whose projectors are applied in real space on slabs. Structures were converged on r²SCAN+rVV10's own forces, to 0.03 eV/Å unless a doubt says otherwise, by our optimiser, in which a learned potential only chooses the next point. Each energy is then a single point from a fresh start, with its total moment held at a whole number. Where a closed shell on a slab had orbitals that polarise easily, or a narrow gap, a start with opposed moments was tried too, and a triplet if that won, if the gap was narrow or, in r²SCAN+rVV10, if one atom had filled and empty levels close together. A molecule with a small gap was tried at other total moments. Other methods began from r²SCAN+rVV10's moments, and on a slab kept an open shell's total. The lowest state is given, and that search can miss a lower one. The values in HSE06-D3(BJ), rev-vdW-DF2 and RPBE are such single points on r²SCAN+rVV10's structures, and not those methods' own minima or saddles. RPBE has no dispersion term, so can put a state that dispersion binds, as it does a large adsorbed molecule, far too high. Short launches in RPBE start each run, seed its spins, and print the charges of r²SCAN+rVV10's orbitals, which they then hold still. Their energies and forces, of which VASP can warn, aren't used. HSE06's exact exchange is on VASP's coarser grid (PRECFOCK = Fast), which by an estimate puts about 1% of such cases off by 0.02 to 0.05 eV, or over 10% of a small value.", "search": "Paths were searched with the potential PET-MAD (PET-MAD-S 1.6, learned from r²SCAN without spin), with D3(BJ) added. From 2 choices of reacting atoms it relaxed 112 poses with the bonds half made, tried to climb from 16 of them to saddles, and drove the bonds from 10 other starts, and found 9 paths, repeats included. 3 of the lowest paths were then tried in DFT. The record gives one that runs downhill from the gas if there is one, and otherwise the lowest, preferring those without side reactions. Each saddle has a negative curvature in DFT, and was followed down on both sides. A lower path, or another reaction altogether, may exist. Any barrier between the gas and the path's start wasn't searched for in DFT. Beside those counts, a second search from 40 new starts, with another learned potential, offered DFT no further path. The lowest product was also sought by a second search, from new starts.", "clusters": "A value “on a cluster” is the slab's in HSE06-D3(BJ), plus the named method's less HSE06-D3(BJ)'s on CH4F6O2Si2, which is cut from each structure around the reacting atoms, with H on its 4 cut bonds. A gas is its own cluster. Those runs are PySCF's, all-electron and scalar-relativistic (X2C), with density fitting and no counterpoise correction. The functionals are in x2c-TZVPPall with added diffuse functions, and the VV10 and rVV10 terms are evaluated on densities that were converged without them. CCSD(T) is on restricted Hartree–Fock orbitals in x2c-TZVPPall, with a frozen core, and without the empty natural orbitals that MP2 and HSE06 hardly fill. MP2 adds those orbitals and the step to x2c-QZVPPall with diffuse functions, without extrapolating. Whatever the cluster leaves out, such as most of a molecule's binding by dispersion, stays the hybrid's. As a test of the cut, the change from r²SCAN+rVV10 to HSE06-D3(BJ) in the barrier differs by 0.01 eV between cluster and slab, or 0% of that value. In six steps of deposition, ωB97M-V's values on a cluster lay a mean 0.07 eV (6%) from its values on the whole slab in our DFT code, mostly binding more, and 0.19 eV (25%) for one adsorption.", "zero_point_terms": "They are harmonic, from the vibrations of 11 atoms at and around the reacting bonds, with all the others held. DFT's are from central differences of 0.03 Å, which soften the turning of an X–H, so that a free H₂'s or HF's reads up to about 200i cm⁻¹. "}, "known_errors": ["Where 17 saddles from the same search were set against experiments, mostly for small molecules on silicon and metals, r²SCAN+rVV10's energy from the gas was off by 0.38 eV on average (70% of their mean size), and too low in 16. Against seven measured activation energies of eliminations from silanes, halodisilanes and germanes in the gas, r²SCAN+rVV10 with zero-point terms was off by 0.18 eV on average (8%), and missed our mark on the changes between like reactions (0.28 eV off, or about 100% of their mean size). On those molecules ωB97M-V (7%) and CCSD(T) (5%) met our marks. The highest step of one atom's removal didn't predict the measured activation energies of eight whole etches of Si and SiO₂, and missed our mark. Three of those, all by halogens or their atoms, had a stage for which no path to a stable product was found, and the other five were off by 0.8 eV on average (about 80%). These checks, and any counts of repeated searches, are from calculations in our DFT code, another code. The quickest 26 of 28 steps that were searched afresh in both codes had the same sort of outcome, though in one a search found only a part of the path. Their r²SCAN+rVV10 barriers and other energies differed by a mean 0.018 eV (under 2%), and by at most 0.05 eV but for two reaction energies (0.13 and 0.28 eV), whose searches probably found different products. The other 2 weren't compared.", "In a random 44 steps with a whole barrier, a harder search from another seed moved that by a mean 0.04 eV (3%), and lowered no highest saddle by over 0.05 eV, but in two it found only a barrier 0.3 or 0.5 eV (5 or 48%) higher. Of eight with a partial or stray path, it lowered one by 1.05 eV (75% of those barriers' mean). Of 11 with no barrier, it gave a saddle in one. ", "Energies are electronic ones, extrapolated to no smearing, with no zero-point, thermal or entropy terms and no spin–orbit coupling. They hold for this slab and coverage, and the slab's size wasn't varied for this case.", "A surface that earlier steps prepared may not be in its lowest form. "], "reacting_bonds": {"mechanism_searched": "The reacting Si atom gains F, and the O atom from which it parts gains CF₃.", "site_and_mechanism": "directly", "bonds_to_form": ["Si74–F99", "O77–C98"], "bonds_to_break": ["F99–C98", "Si74–O77"]}, "outcome": "One saddle was found on the path.", "values": [{"quantity": "barrier", "definition": "The energy of the saddle less that of the adsorbed complex. The path itself starts 0.14 eV above the latter, and no barrier between those two was calculated.", "eV": {"r²SCAN+rVV10": 3.1, "CCSD(T) on a cluster": 3.52, "HSE06-D3(BJ)": 3.43, "rev-vdW-DF2": 3.03, "RPBE": 3.51, "ωB97M-V on a cluster": 3.31}, "agreement": "The slab's 3 methods with dispersion span 0.40 eV, or 13% of r²SCAN+rVV10's value.", "zero_point_term_to_add_eV": {"r²SCAN+rVV10": -0.02}}, {"quantity": "saddle's energy from the gas", "definition": "The energy of the saddle less that of the reactants apart. It's negative where the saddle lies below the gas's level.", "eV": {"r²SCAN+rVV10": 2.78, "CCSD(T) on a cluster": 3.33, "HSE06-D3(BJ)": 3.24, "rev-vdW-DF2": 2.81, "RPBE": 3.73, "ωB97M-V on a cluster": 3.12}, "agreement": "The slab's 3 methods with dispersion agree on the sign, and span 0.46 eV, or 17% of r²SCAN+rVV10's value. RPBE, without dispersion, has the same sign as r²SCAN+rVV10.", "zero_point_term_to_add_eV": {"r²SCAN+rVV10": 0.0}}, {"quantity": "reverse barrier", "definition": "The energy of the saddle less that of the path's end.", "eV": {"r²SCAN+rVV10": 3.14, "CCSD(T) on a cluster": 3.55, "HSE06-D3(BJ)": 3.4, "rev-vdW-DF2": 3.04, "RPBE": 3.23, "ωB97M-V on a cluster": 3.34}, "agreement": "The slab's 3 methods with dispersion span 0.36 eV, or 11% of r²SCAN+rVV10's value.", "zero_point_term_to_add_eV": {"r²SCAN+rVV10": -0.03}}, {"quantity": "largest rise", "definition": "Each method's own largest rise from one state to a later one, between the reactants and the products, among the states that it calculated. In r²SCAN+rVV10 it's from the adsorbed complex to the saddle.", "eV": {"r²SCAN+rVV10": 3.1, "CCSD(T) on a cluster": 3.52, "HSE06-D3(BJ)": 3.43, "rev-vdW-DF2": 3.03, "RPBE": 3.73, "ωB97M-V on a cluster": 3.31}, "agreement": "The slab's 3 methods with dispersion span 0.40 eV, or 13% of r²SCAN+rVV10's value.", "zero_point_term_to_add_eV": {"r²SCAN+rVV10": -0.02}}, {"quantity": "adsorption energy", "definition": "The energy of the adsorbed complex less that of the reactants apart. It's negative where the gas binds, before it reacts. Only places near the reacting sites were searched.", "eV": {"r²SCAN+rVV10": -0.32, "CCSD(T) on a cluster": -0.19, "HSE06-D3(BJ)": -0.18, "rev-vdW-DF2": -0.22, "RPBE": 0.22, "ωB97M-V on a cluster": -0.19}, "agreement": "The slab's 3 methods with dispersion agree on the sign, and span 0.14 eV, or 44% of r²SCAN+rVV10's value. RPBE, without dispersion, has the opposite sign to r²SCAN+rVV10.", "zero_point_term_to_add_eV": {"r²SCAN+rVV10": 0.02}}, {"quantity": "reaction energy", "definition": "The energy of the path's end less that of the reactants apart. It's negative where the step releases energy. The product is the minimum in which this path ends, and may not be the lowest.", "eV": {"r²SCAN+rVV10": -0.36, "CCSD(T) on a cluster": -0.22, "HSE06-D3(BJ)": -0.15, "rev-vdW-DF2": -0.23, "RPBE": 0.5, "ωB97M-V on a cluster": -0.22}, "agreement": "The slab's 3 methods with dispersion agree on the sign, and span 0.21 eV, or 58% of r²SCAN+rVV10's value. RPBE, without dispersion, has the opposite sign to r²SCAN+rVV10.", "zero_point_term_to_add_eV": {"r²SCAN+rVV10": 0.02}}, {"quantity": "reaction energy to the lowest product found", "definition": "The same equation's energy, to the lowest product of a separate search over sites and conformers, which a learned potential proposed and DFT relaxed. No path to that product was calculated. This case's series take this value. Its route or site: directly. In it O63 is bonded to C98 and Si48; Si74 is bonded to F96, F99, F94 and O77; C98 is bonded to F100, O63, F101 and F102; F99 is bonded to Si74.", "eV": {"r²SCAN+rVV10": -0.54, "HSE06-D3(BJ)": -0.25, "rev-vdW-DF2": -0.41, "RPBE": 0.29}, "agreement": "The slab's 3 methods with dispersion agree on the sign, and span 0.29 eV, or 54% of r²SCAN+rVV10's value. RPBE, without dispersion, has the opposite sign to r²SCAN+rVV10."}], "rate_constants": {"about": "log₁₀ of rates in s⁻¹ over one saddle at one site, by harmonic transition-state theory. Each takes its method's energies, and r²SCAN+rVV10's quantum vibrations of the atoms that the zero-point terms cover, with those under 50 cm⁻¹ raised to that. The spread is that of the methods with dispersion. It isn't the whole error, since tunnelling, other paths, anharmonic motion and the other atoms' entropy are left out. None is given where a barrier is too low for the theory, or from a molecule that the method binds by under 3kT. They haven't been checked against measurements, and aren't rates of growth or etching.", "tables": [{"of": "From the gas over the saddle. It's for a free site and an ideal gas at 1 Torr, and holds while adsorbed molecules mostly desorb again. None is given where they would mostly fill the site.", "rates": [{"celsius": 25, "log10_per_second": {"r²SCAN+rVV10": -46.2, "CCSD(T) on a cluster": -55.3, "HSE06-D3(BJ)": -54.0, "rev-vdW-DF2": -46.6, "RPBE": -62.2, "ωB97M-V on a cluster": -51.9}, "spread_in_decades": 9.1}, {"celsius": 250, "log10_per_second": {"r²SCAN+rVV10": -25.6, "CCSD(T) on a cluster": -30.8, "HSE06-D3(BJ)": -30.0, "rev-vdW-DF2": -25.8, "RPBE": -34.7, "ωB97M-V on a cluster": -28.8}, "spread_in_decades": 5.2}, {"celsius": 600, "log10_per_second": {"r²SCAN+rVV10": -14.4, "CCSD(T) on a cluster": -17.6, "HSE06-D3(BJ)": -17.1, "rev-vdW-DF2": -14.6, "RPBE": -19.9, "ωB97M-V on a cluster": -16.4}, "spread_in_decades": 3.2}]}, {"of": "From the adsorbed complex over the saddle. The molecule can desorb instead, so this doesn't rank gases by how readily they react.", "rates": [{"celsius": 25, "log10_per_second": {"r²SCAN+rVV10": -40.5, "CCSD(T) on a cluster": -47.5, "HSE06-D3(BJ)": -46.0, "rev-vdW-DF2": -39.2, "RPBE": null, "ωB97M-V on a cluster": -44.1}, "spread_in_decades": 8.3}, {"celsius": 250, "log10_per_second": {"r²SCAN+rVV10": -18.1, "CCSD(T) on a cluster": -22.1, "HSE06-D3(BJ)": -21.2, "rev-vdW-DF2": -17.3, "RPBE": null, "ωB97M-V on a cluster": -20.1}, "spread_in_decades": 4.8}, {"celsius": 600, "log10_per_second": {"r²SCAN+rVV10": -6.1, "CCSD(T) on a cluster": null, "HSE06-D3(BJ)": null, "rev-vdW-DF2": null, "RPBE": null, "ωB97M-V on a cluster": null}}]}, {"of": "Backwards from the path's end over the saddle.", "rates": [{"celsius": 25, "log10_per_second": {"r²SCAN+rVV10": -40.6, "CCSD(T) on a cluster": -47.4, "HSE06-D3(BJ)": -44.9, "rev-vdW-DF2": -38.8, "RPBE": -42.0, "ωB97M-V on a cluster": -44.0}, "spread_in_decades": 8.6}, {"celsius": 250, "log10_per_second": {"r²SCAN+rVV10": -17.8, "CCSD(T) on a cluster": -21.7, "HSE06-D3(BJ)": -20.3, "rev-vdW-DF2": -16.8, "RPBE": -18.7, "ωB97M-V on a cluster": -19.8}, "spread_in_decades": 4.9}, {"celsius": 600, "log10_per_second": {"r²SCAN+rVV10": -5.7, "CCSD(T) on a cluster": -8.1, "HSE06-D3(BJ)": -7.2, "rev-vdW-DF2": -5.1, "RPBE": -6.2, "ωB97M-V on a cluster": -6.9}, "spread_in_decades": 3.0}]}]}, "states": {"about": "All of these are r²SCAN+rVV10's, unless a key names another method. An atom's number is its place in the cell, and a bonded neighbour is any atom within about 1.3 times the sum of the covalent radii, which at a saddle can be a mere contact. Energies count from the surface before the step, with any arriving gas far away. An imaginary wavenumber is from DFT's curvature along a direction that the optimiser's model gave, so its size is roughly a lower limit. Stiff vibrations are the harmonic ones above 1300 cm⁻¹, of the atoms around the reacting bonds alone. A slab's gap and edges are those of the whole thin slab at its k-points, surface states and underside included, so they aren't the material's own. Where a molecule has no bound empty level, its LUMO is a state of its box. The dipole is the whole cell's, and is positive where its positive end is on top. Bader's charges are from VASP's smooth valence density, in basins that critic2 found, and in tests lay up to 0.23 e from those of our DFT code (about 6% of Si's, and 10% of H's). ", "in_order": [{"state": "the surface before the step", "is": "a minimum", "lengths_Å": {"Si74–O77": 1.6}, "bonded_neighbours_Å": {"Si74": "F96 1.56, F94 1.57, O77 1.60, O63 1.60", "O77": "Si69 1.60, Si74 1.60"}, "bader_charges_e": {"Si74": 3.28, "O77": -1.62}, "gap_eV": {"r²SCAN+rVV10": 6.51, "HSE06-D3(BJ)": 7.67}, "band_edges_from_the_vacuum_eV": {"r²SCAN+rVV10": {"highest_filled": -8.84, "lowest_empty": -2.33}, "HSE06-D3(BJ)": {"highest_filled": -9.83, "lowest_empty": -2.16}}, "dipole_e_Å": -0.88, "angles_deg": {"Si74–O77–Si69": 157}}, {"state": "the arriving gas", "is": "a molecule of CF₄", "lengths_Å": {"F99–C98": 1.32}, "bonded_neighbours_Å": {"C98": "F101 1.32, F102 1.32, F99 1.32, F100 1.32", "F99": "C98 1.32"}, "bader_charges_e": {"C98": 2.64, "F99": -0.66}, "homo_lumo_gap_eV": {"r²SCAN+rVV10": 10.78, "HSE06-D3(BJ)": 11.86}}, {"state": "the adsorbed complex", "is": "a minimum off the path, the lowest that was found with the gas whole, which may lie at another site", "energy_eV": -0.32, "lengths_Å": {"F99–C98": 1.32, "F101–Si75": 3.21, "F99–F92": 2.88}, "bonded_neighbours_Å": {"Si75": "O73 1.62, O64 1.63, O80 1.63, O89 1.64", "F92": "Si72 1.57", "C98": "F99 1.32, F100 1.32, F102 1.33, F101 1.33", "F99": "C98 1.32", "F101": "C98 1.33"}, "bader_charges_e": {"Si75": 3.24, "F92": -0.83, "C98": 2.63, "F99": -0.65, "F101": -0.66, "sum over the atoms from the gas": -0.01}, "gap_eV": {"r²SCAN+rVV10": 6.52, "HSE06-D3(BJ)": 7.68}, "dipole_e_Å": -0.85}, {"state": "the path's start", "is": "a minimum", "energy_eV": -0.18, "lengths_Å": {"Si74–F99": 3.37, "O77–C98": 3.62, "F99–C98": 1.33, "Si74–O77": 1.6}}, {"state": "the saddle", "is": "a saddle", "energy_eV": 2.78, "lengths_Å": {"Si74–F99": 1.7, "O77–C98": 2.43, "F99–C98": 2.27, "Si74–O77": 1.72}, "angles_deg": {"C98–F99–Si74": 112, "O77–Si74–F99": 85, "F99–C98–O77": 59, "Si74–O77–C98": 104}, "stiff_vibrations_per_cm": [1502, 1600], "bonded_neighbours_Å": {"Si74": "F96 1.60, F94 1.68, F99 1.70, O63 1.65, O77 1.72", "O77": "Si69 1.63, Si74 1.72", "C98": "F101 1.24, F102 1.26, F100 1.26", "F99": "Si74 1.70"}, "bader_charges_e": {"Si74": 3.29, "O77": -1.56, "C98": 2.62, "F99": -0.81, "sum over the atoms from the gas": -0.02}, "gap_eV": {"r²SCAN+rVV10": 2.07, "HSE06-D3(BJ)": 3.36}, "dipole_e_Å": 0.28}, {"state": "the path's end", "is": "a minimum", "energy_eV": -0.36, "lengths_Å": {"Si74–F99": 1.56, "O77–C98": 1.35, "F99–C98": 3.12, "Si74–O77": 3.28}, "bonded_neighbours_Å": {"Si74": "F99 1.56, F96 1.57, F94 1.57, O63 1.60", "O77": "C98 1.35, Si69 1.64", "C98": "F101 1.32, F102 1.34, F100 1.35, O77 1.35", "F99": "Si74 1.56"}, "bader_charges_e": {"Si74": 3.28, "O77": -1.39, "C98": 2.55, "F99": -0.82, "sum over the atoms from the gas": -0.25}, "gap_eV": {"r²SCAN+rVV10": 6.57, "HSE06-D3(BJ)": 7.72}, "dipole_e_Å": -0.84}]}, "structures": {"about": "Positions in Å of the reacting groups and the atoms that hold them, with the vacuum along +z. The minima and saddles are r²SCAN+rVV10's. The slab is periodic in its plane, so two bonded atoms may be printed a cell apart.", "the path's start": "O63 6.78 3.22 13.19; Si69 5.98 -0.36 14.27; Si74 5.58 2.73 14.15; O77 5.79 1.20 14.58; F94 4.23 2.88 13.36; F96 5.50 3.64 15.41; C98 7.43 1.96 17.72; F99 7.84 2.64 16.65; F100 7.24 0.69 17.38; F101 8.35 2.03 18.66; F102 6.29 2.46 18.16", "the saddle": "O63 6.72 3.26 13.16; Si69 6.03 -0.45 14.31; Si74 5.49 2.55 14.01; O77 6.03 1.11 14.78; F94 4.94 1.64 12.71; F96 4.06 3.25 14.15; C98 7.03 1.88 16.85; F99 5.97 3.31 15.45; F100 7.06 0.64 17.06; F101 8.03 2.42 16.36; F102 6.28 2.52 17.63", "the path's end": "O63 6.78 3.30 13.18; Si69 6.23 -0.80 14.38; Si74 5.28 3.46 13.69; O77 6.56 0.71 14.93; F94 4.48 2.14 13.35; F96 4.58 4.66 12.98; C98 6.54 1.07 16.24; F99 5.23 3.71 15.23; F100 7.03 0.08 17.03; F101 7.28 2.15 16.41; F102 5.30 1.32 16.66"}, "notes_on_the_results": {"doubts": ["This is one patch of 1.5 nm² of one glass, whose sites differ from each other and from other patches'. It has strained small rings, and hollows about 5 Å deep. Its highest filled level lies at its back."]}, "run_times": ["search for the lowest product with the learned potential PET-MAD and D3(BJ), 2 runs (97 to 102 atoms): 467 to 527 s each on 16 vCPUs (AMD EPYC).", "relaxations with the learned potential PET-MAD and D3(BJ) (97 atoms): 380 s on 8 vCPUs (AMD EPYC).", "search for the step's paths with the learned potential PET-MAD and D3(BJ) (102 atoms): 1,575 s on 16 vCPUs (AMD EPYC).", "starts for a second search with the learned potential PET-MAD and D3(BJ) (102 atoms): 566 s on 8 vCPUs (AMD EPYC).", "searches for saddles and their ends with a learned potential, and not DFT (102 atoms): 25 s on one shared H100.", "first guesses at the step's saddles with the learned potential PET-MAD and D3(BJ) (102 atoms): 343 s on 16 vCPUs (Intel Xeon).", "relaxations with a learned potential, and not DFT (102 atoms): 66 s on one shared H100.", "checks of the proposed structures with the learned potential PET-MAD and D3(BJ) (102 atoms): 20 s on 8 vCPUs (AMD EPYC).", "single points of a molecule or a capped cluster in HSE06-D3(BJ), ωB97M-V, r²SCAN+rVV10, in a triple-zeta basis, in PySCF, 2 runs (5 to 10 atoms): 41 to 64 s each on 8 vCPUs (AMD EPYC).", "CCSD(T) of a molecule or a capped cluster in a triple-zeta basis, with MP2 in a quadruple-zeta one, in PySCF, 2 runs (5 to 10 atoms): 42 to 195 s each on 8 vCPUs (AMD EPYC).", "single points of a molecule or a capped cluster in HSE06-D3(BJ), ωB97M-V, r²SCAN+rVV10, in a triple-zeta basis, in PySCF, 3 runs (15 atoms): 104 to 171 s each on 16 vCPUs (AMD EPYC).", "CCSD(T) of a molecule or a capped cluster in a triple-zeta basis, with MP2 in a quadruple-zeta one, in PySCF, 3 runs (15 atoms): 1,134 to 2,454 s each on 16 vCPUs (AMD EPYC, Intel Xeon)."]}